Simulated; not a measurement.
{"formula": "PtSn4", "space_group": "Ccce", "property": "surface energy and work function", "of": {"face": "(1 1 0)", "termination": "Sn, with Sn at 0.92 Å and Pt at 1.16 Å beneath it as cut"}, "method": {"name": "r²SCAN on a slab", "program": "dft", "known_error": "In our r²SCAN tests, work functions were 0.2 eV too low on average and up to 0.7 (37 faces of 16 crystals), and five elements' mean surface energies within 21% of measurement; compounds' are untested."}, "notes": ["The surface stress is rough: in our test on one face of a metal, it went from 0.8 to 1.9 N/m with the mesh and the thickness.", "The cut breaks 18.8 Sn–Sn (3.04 to 3.41 Å) and 9.4 Pt–Sn (2.80 to 2.81 Å) bonds per nm², for the two new faces together.", "The slab is bare and stoichiometric. A learned potential (PET-OMat) chose its cut and starting positions, from which r²SCAN relaxed it. A reconstruction may have been missed, and no other thickness was tried.", "The values leave out spin–orbit coupling.", "The remaining notes are on the crystal's structure and ground state.", "r²SCAN puts grey tin, the reference for Sn, about 0.1 eV per atom too far below white tin, the metal (against the real difference in Mehl et al., arXiv:2010.07168). So a metal's formation energy can be about 0.1 eV too high for each Sn atom, as our fit to measured intermetallics also finds, with a wide scatter. That changes its energy above the hull only where elemental Sn is a competing phase."], "values": {"surface_energy_J_per_m2": 0.64, "work_function_eV": 4.21, "tensile_surface_stress_averaged_over_directions_N_per_m": 0.3, "outer_atoms_move_out_from_slab_middle_A": {"Sn": -0.2}}, "measured": ["Measured on PtSn4 (orthorhombic PtSn4, Ccce): work function 4.7 eV (film, (010) face, photoemission secondary electron cut-off)."], "structure": {"origin_choice": 2, "cell": {"a": 6.465, "b": 11.516, "c": 6.433}, "sites": [["Pt", "4a", 0, 0.25, 0.25], ["Sn", "16i", 0.1679, 0.1241, 0.5848]], "relaxed_in": "r²SCAN", "starting_structure": "a measured one from the Crystallography Open Database", "slab": {"atoms": 30, "thickness_A": 16.9, "surface_cell": {"a": 6.43, "b": 6.6, "gamma": 90.0}}}, "ground_state": {"method": "r²SCAN", "program": "dft", "energy_above_hull_meV_per_atom": 43, "magnetic_order": "none"}, "run_times": {"this_property": ["The learned potential PET-OMat, first guess at the structure, which DFT may not use (10 atoms): 11 s on 4 vCPUs (Intel Xeon).", "The learned potential PET-OMat, screening and relaxations of candidate slabs, 3 runs (at most 112 atoms): from 49 s (1 face) to 6.3 min (14 faces) on 16 vCPUs, summing to 8.3 min.", "r²SCAN relaxation in a fixed cell, 3 runs (36 k-points, cell with vacuum): from 97 s (20 atoms, 4 steps) to 9.5 min (30 atoms, 9 steps) on 16 vCPUs (AMD EPYC), summing to 15 min.", "r²SCAN single point, 6 runs: from 20 s (10 atoms, 891 k-points) to 81 s (30 atoms, 81 k-points, cell with vacuum) on 16 vCPUs, summing to 4.2 min.", "Together these used 7.4 vCPU-hours.", "These runs were for 3 cuts of its faces together."]}}